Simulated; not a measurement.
{"formula": "In2Cr3O8", "space_group": "C2/m", "property": "orbital make-up of the electronic states", "method": {"name": "r²SCAN+U (U = 1 eV on Cr), with Löwdin's projections of the states", "program": "our DFT code", "known_error": "In our tests on eleven compounds of Cr to Ni, VASP's U, which acts on other orbitals than our DFT code's, gave the d states 1 to 9 points more of the valence edge, in one made the lowest empty state another band's, and moved the d states' centre up by up to 0.4 eV and the anion's p down by up to 0.6 in the five where those were compared, while another choice of orbitals often changes a share by 10 to 60% of itself."}, "notes": ["Our DFT code projects the states on free atoms' orbitals, made orthogonal by Löwdin's method, and our own script averages over energy, so counts and shares are approximate.", "A shell's centre is the mean energy of the middle 80% of its filled states, over all its element's atoms, and its marks are the means around their 10% and 90% points. Its count includes its share of the bonds, so a formally empty shell has one too.", "What a shell has below the lowest energy that is counted, as in the 2s bands of N, O and F, is left out, so its count can be short.", "Energies are from the Fermi level, and states are counted down to −12 eV, or −17 for In 5s. A shell may have gaps between its marks, so its centre is a mean and needn't be a level. Weight in a distant band can pull a mark far out, and the centre too.", "The U lowers the filled states of the shell that it acts on and raises the empty ones, so these figures depend on its size.", "Densities of states are of both spins, and are converged to about 5%, except beside narrow peaks and in dips. Those at the Fermi level are averaged over about 0.1 eV, so beside a steep edge they take in its tail.", "The rest of the states lies in shells that aren't named, such as most elements' outer s, or in no orbital, as between the atoms. Most metals' empty p shells aren't projected on, so their neighbours' counts and shares take in part of that weight.", "These states are calculated without spin–orbit coupling, which would split In 5p.", "The remaining notes are on the crystal's structure and ground state.", "r²SCAN+U can choose the wrong magnetic order, or give one to a crystal that really has none."], "caution": "The crystal's structure or ground state is in some doubt; see the notes after the results.", "values": {"filled_shells": {"In 5s": {"electrons_per_atom": 0.6, "centre_eV": -5.87, "lower_mark_eV": -7.1, "upper_mark_eV": -2.0}, "In 5p": {"electrons_per_atom": 0.7, "centre_eV": -4.49, "lower_mark_eV": -5.9, "upper_mark_eV": -1.6}, "Cr 3d": {"electrons_per_atom": 4.0, "centre_eV": -2.59, "lower_mark_eV": -5.6, "upper_mark_eV": -0.4}, "O 2p": {"electrons_per_atom": 4.9, "centre_eV": -3.59, "lower_mark_eV": -5.8, "upper_mark_eV": -1.5}}, "states_at_the_fermi_level_per_eV_per_atom": 0.32, "mean_states_per_eV_per_atom_in_ranges_from_the_fermi_level": {"−1.5 to 0 eV": 0.41, "−0.3 to 0 eV": 0.25, "0 to 0.3 eV": 0.26, "0 to 1.5 eV": 0.052}, "shares_at_the_fermi_level_percent": {"Cr 3d": 52, "O 2p": 42, "In 5p": 2, "In 5s": 1, "the rest": 3}, "states_at_the_fermi_level_per_eV_per_atom_of_its_element": {"In 5s": 0.027, "In 5p": 0.034, "Cr 3d": 0.71, "O 2p": 0.22}}, "structure": {"cell": {"a": 10.595, "b": 5.896, "c": 4.946, "beta": 110.06}, "sites": [["In", "4i", 0.2767, 0, 0.8383], ["Cr", "2a", 0, 0, 0], ["Cr", "4h", 0, 0.2578, 0.5], ["O", "4i", 0.1049, 0, 0.4177], ["O", "4i", 0.3988, 0, 0.5769], ["O", "8j", 0.1164, 0.2244, 0.9008]], "relaxed_in": "r²SCAN+U (U = 1 eV on Cr)", "starting_structure": "a calculated one from the Alexandria database"}, "ground_state": {"method": "r²SCAN+U", "program": "our DFT code", "energy_above_hull_meV_per_atom": 25, "magnetic_order": "antiferromagnetic", "kind_of_order_is_decided_in_this_method": false}, "notes_on_the_results": {"notes": ["Within 1.5 eV of the Fermi level the density of states, per eV and atom and averaged over about 0.1 eV, is highest (1.07) at −0.60 eV. It stays above half of that from −0.93 to −0.38 eV. Within 1.5 eV of the Fermi level it is lowest (0.000) at +1.45 eV.", "The remaining notes are on the crystal's structure and ground state.", "The magnetic order is undecided, since the lowest states are too close to rank with confidence.", "The electrons with a U may settle in several states, and this is the lowest that a search found in this cell.", "The crystal comes out as a metal with its U, which suits insulators: a U favours moments, and an order of charges or orbitals that would open a gap can be missed."]}, "run_times": {"this_property": ["Our DFT code, r²SCAN+U single point with density of states (26 atoms, 168 k-points, 1,078-point k-mesh for the density of states, spin-polarised): 15 min on 16 vCPUs (AMD EPYC)."]}}